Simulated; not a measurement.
{"formula": "ZnCr2(SeO3)4", "space_group": "Pc", "property": "Bader charges", "method": {"name": "r²SCAN+U (U = 1 eV on Cr), with Bader's analysis of the density", "program": "our DFT code", "known_error": "In our tests on over 100 crystals, our DFT code's and VASP's mean charges of an element differed by 0.01 e in the median, and by about 0.3 e at most, in perchlorates, where our DFT code's match a calculation with all the electrons."}, "notes": ["Sites are numbered by element in the order of the structure's list, and are given only where an element's atoms differ by 0.05 e or more.", "A Bader charge is not an oxidation state: in a salt it's usually smaller, and in an alloy it also counts how the atoms share the space.", "Our own script averages the atoms' charges, and gives any maximum of the density on a bond between two like atoms of a non-metal or metalloid to those atoms.", "The remaining notes are on the crystal's structure and ground state.", "In our tests on oxides, the gap in r²SCAN with a U missed measured ones by 0.5 eV on average, and was about as often too wide as too narrow.", "r²SCAN+U can choose the wrong magnetic order, or give one to a crystal that really has none."], "caution": "The crystal's structure or ground state is in some doubt; see the notes after the results.", "values": {"mean_charges_e": {"Zn": 1.41, "Cr": 1.94, "Se": 2.12, "O": -1.15}, "charges_of_unlike_sites_e": {"O1": -1.16, "O2": -1.12, "O3": -1.14, "O4": -1.15, "O5": -1.13, "O6": -1.13, "O7": -1.13, "O8": -1.15, "O9": -1.14, "O10": -1.18, "O11": -1.17, "O12": -1.18}, "mean_basin_volumes_Å3": {"Zn": 10.6, "Cr": 7.8, "Se": 15.0, "O": 14.3}}, "structure": {"cell": {"a": 8.104, "b": 7.965, "c": 7.993, "beta": 91.87}, "sites": [["Zn", "2a", -0.005, 0.1027, 0.007], ["Cr", "2a", 0.1569, 0.2539, 0.4155], ["Cr", "2a", 0.6534, 0.2411, 0.9106], ["Se", "2a", 0.3415, 0.0744, 0.1124], ["Se", "2a", 0.4764, 0.4391, 0.5823], ["Se", "2a", 0.7396, 0.1814, 0.3337], ["Se", "2a", 0.9771, 0.4097, 0.7187], ["O", "2a", 0.0604, 0.4772, 0.3791], ["O", "2a", 0.1436, 0.2996, 0.6562], ["O", "2a", 0.171, 0.1926, 0.1733], ["O", "2a", 0.2208, 0.0157, 0.4549], ["O", "2a", 0.3855, 0.3295, 0.4176], ["O", "2a", 0.4339, 0.2252, 0.0039], ["O", "2a", 0.5787, 0.2761, 0.6779], ["O", "2a", 0.6355, 0.0051, 0.3633], ["O", "2a", 0.6408, 0.4763, 0.9781], ["O", "2a", 0.788, 0.1701, 0.1234], ["O", "2a", 0.8887, 0.251, 0.8357], ["O", "2a", 0.9326, 0.1315, 0.4202]], "relaxed_in": "r²SCAN+U (U = 1 eV on Cr)", "starting_structure": "a guess, made by putting other elements into another crystal's structure, and relaxing or resizing it with learned potentials"}, "ground_state": {"method": "r²SCAN+U", "program": "our DFT code", "energy_above_hull_meV_per_atom": 0, "magnetic_order": "ferromagnetic", "kind_of_order_is_decided_in_this_method": false}, "notes_on_the_results": {"notes": ["The remaining notes are on the crystal's structure and ground state.", "The magnetic order is undecided, since the lowest states are too close to rank with confidence.", "The gap depends on the order: in r²SCAN+U and on the same k-points, another state, with opposed spins and no net moment, has a gap that is 0.23 eV wider."]}, "run_times": {"this_property": ["Our DFT code, r²SCAN+U single point with Bader charges (38 atoms, 96 k-points, spin-polarised): 1.9 min on 16 vCPUs (AMD EPYC)."]}}